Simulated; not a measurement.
{"formula": "MgPt2Zn2Ga2", "space_group": "R-3m", "property": "orbital make-up of the electronic states", "method": {"name": "r²SCAN, with Löwdin's projections of the states", "program": "our DFT code", "known_error": "In our tests on 61 crystals, our DFT code and VASP agreed within 0.05 eV on a centre and 1 point on a share nine times in ten, but another choice of orbitals often changes a share by 10 to 60% of itself, and typically moves a centre by 0.1 eV, or by 0.3 for an early metal's d and 0.7 for a metal's p."}, "notes": ["Our DFT code projects the states on free atoms' orbitals, made orthogonal by Löwdin's method, and our own script averages over energy, so counts and shares are approximate.", "A shell's centre is the mean energy of the middle 80% of its filled states, over all its element's atoms, and its marks are the means around their 10% and 90% points. Its count includes its share of the bonds, so a formally empty shell has one too.", "In our tests against measurement (in arXiv:1505.05245 and arXiv:2007.11150), r²SCAN put the d states of Zn and Cd 1.6 to 3.2 eV too high.", "Energies are from the Fermi level, and states are counted down to −12 eV, or −17 for Zn 3d, Ga 4s and Ga 4p. A shell may have gaps between its marks, so its centre is a mean and needn't be a level. Weight in a distant band can pull a mark far out, and the centre too.", "Densities of states are of both spins, and are converged to about 5%, except beside narrow peaks and in dips. Those at the Fermi level are averaged over about 0.1 eV, so beside a steep edge they take in its tail.", "The rest of the states lies in shells that aren't named, such as most elements' outer s, or in no orbital, as between the atoms. Most metals' empty p shells aren't projected on, so their neighbours' counts and shares take in part of that weight.", "These states are calculated without spin–orbit coupling, which would split Pt 5d."], "values": {"filled_shells": {"Pt 5d": {"electrons_per_atom": 9.2, "centre_eV": -3.97, "lower_mark_eV": -5.9, "upper_mark_eV": -2.4}, "Zn 3d": {"electrons_per_atom": 10.0, "centre_eV": -7.59, "lower_mark_eV": -7.9, "upper_mark_eV": -6.9}, "Ga 4s": {"electrons_per_atom": 1.4, "centre_eV": -7.13, "lower_mark_eV": -9.7, "upper_mark_eV": -1.8}, "Ga 4p": {"electrons_per_atom": 2.8, "centre_eV": -3.78, "lower_mark_eV": -7.7, "upper_mark_eV": -0.6}}, "states_at_the_fermi_level_per_eV_per_atom": 0.21, "mean_states_per_eV_per_atom_in_ranges_from_the_fermi_level": {"−1.5 to 0 eV": 0.33, "−0.3 to 0 eV": 0.25, "0 to 0.3 eV": 0.21, "0 to 1.5 eV": 0.24}, "shares_at_the_fermi_level_percent": {"Ga 4p": 45, "Pt 5d": 19, "Ga 4s": 8, "Zn 3d": 1, "the rest": 26}, "states_at_the_fermi_level_per_eV_per_atom_of_its_element": {"Pt 5d": 0.14, "Zn 3d": 0.007, "Ga 4s": 0.062, "Ga 4p": 0.34}}, "structure": {"cell": {"a": 4.328, "c": 20.558}, "sites": [["Mg", "3a", 0, 0, 0], ["Pt", "6c", 0, 0, 0.2588], ["Zn", "6c", 0, 0, 0.1347], ["Ga", "6c", 0, 0, 0.3993]], "relaxed_in": "r²SCAN", "starting_structure": "a calculated one from the Alexandria database"}, "ground_state": {"method": "r²SCAN", "program": "our DFT code", "energy_above_hull_meV_per_atom": 23, "magnetic_order": "none"}, "notes_on_the_results": {"notes": ["Within 1.5 eV of the Fermi level the density of states, per eV and atom and averaged over about 0.1 eV, is highest (0.39) at −1.05 eV. Within 1.5 eV of the Fermi level it is lowest (0.19) at the upper end of that range."]}, "run_times": {"this_property": ["Our DFT code, r²SCAN single point with density of states (7 atoms, 10×10×10 k-mesh, 18×18×18 k-mesh for the density of states): 19 s on 16 vCPUs (AMD EPYC)."]}}